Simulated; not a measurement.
{"formula": "AgFe(SO4)2", "space_group": "C2/m", "property": "infrared spectrum", "method": {"name": "r²SCAN+U (U = 2.5 eV on Fe), from the harmonic vibrations at Γ and the Born charges, with those charges from Berry phases, and with the electronic permittivity in HSE06", "program": "dft", "known_error": "In our tests of r²SCAN on 200 measured infrared and Raman lines of 41 crystals, half of the frequencies were within 1.6% and nine in ten within 7%, soft ones worst, but no intensity was compared with a measurement; none of those tests was on a magnet."}, "notes": ["In our tests HSE06's electronic permittivity was 5% below the measured one in MnO, and 7 to 25% below PBEsol+U's in four oxides.", "By symmetry, the optical modes are 9Ag + 6Bg, seen in Raman spectra alone; and 7Au + 11Bu, seen in infrared spectra alone.", "Only a few kinds of bond are examined in naming a mode's motion, so it may also stretch others.", "The magnetic order has less symmetry than the atoms, and the modes are averaged over its domains, so any splitting that it causes is left out.", "The lines are at their harmonic, transverse frequencies. Stability away from Γ wasn't calculated. Intensities are areas, averaged over directions and for a mole of the formula as it's written. A relative one has the largest as 100, and is null where symmetry forbids the line. Brackets give the direction of the field that is absorbed. Only the main shares of the kinetic energy are given.", "The remaining notes are on the crystal's structure and ground state.", "In our tests on oxides, the gap in r²SCAN with a U missed measured ones by 0.5 eV on average, and was about as often too wide as too narrow.", "r²SCAN+U can choose the wrong magnetic order, or give one to a crystal that really has none."], "structure": {"cell": {"a": 8.086, "b": 5.21, "c": 7.273, "beta": 90.46}, "sites": [["Ag", "2a", 0, 0, 0], ["Fe", "2c", 0, 0, 0.5], ["S", "4i", 0.3564, 0, 0.7182], ["O", "4i", 0.2369, 0, 0.563], ["O", "4i", 0.2809, 0, 0.8975], ["O", "8j", 0.0358, 0.2681, 0.302]], "relaxed_in": "r²SCAN+U (U = 2.5 eV on Fe)", "starting_structure": "a calculated one from the Materials Project"}, "values": {"infrared_active_lines": 18, "strongest_line_cm-1": 986, "its_intensity_km_per_mol": 3346, "total_intensity_km_per_mol": 10681, "highest_polar_longitudinal_frequency_cm-1": 1277, "lines": [{"frequency_cm-1": 40, "symmetry": "Au (∥ b)", "relative_intensity": 0, "raman_active": false, "kinetic_energy": "Ag 67%, O 19%"}, {"frequency_cm-1": 73, "symmetry": "Bg", "relative_intensity": null, "raman_active": true, "kinetic_energy": "O 99%", "motion": "turns SO₄ groups"}, {"frequency_cm-1": 81, "symmetry": "Bu (⊥ b)", "relative_intensity": 0, "raman_active": false, "kinetic_energy": "Ag 67%"}, {"frequency_cm-1": 100, "symmetry": "Au (∥ b)", "relative_intensity": 0, "raman_active": false, "kinetic_energy": "O 92%", "motion": "turns SO₄ groups"}, {"frequency_cm-1": 102, "symmetry": "Bu (⊥ b)", "relative_intensity": 2, "raman_active": false, "kinetic_energy": "Ag 57%, O 31%"}, {"frequency_cm-1": 136, "symmetry": "Ag", "relative_intensity": null, "raman_active": true, "kinetic_energy": "O 78%, S 22%", "motion": "shifts SO₄ groups"}, {"frequency_cm-1": 171, "symmetry": "Ag", "relative_intensity": null, "raman_active": true, "kinetic_energy": "O 71%, S 29%", "motion": "shifts SO₄ groups"}, {"frequency_cm-1": 175, "symmetry": "Bg", "relative_intensity": null, "raman_active": true, "kinetic_energy": "O 73%, S 27%", "motion": "shifts SO₄ groups"}, {"frequency_cm-1": 190, "symmetry": "Au (∥ b)", "relative_intensity": 7, "raman_active": false, "kinetic_energy": "O 77%, Fe 22%", "motion": "turns SO₄ groups"}, {"frequency_cm-1": 192, "symmetry": "Bu (⊥ b)", "relative_intensity": 0, "raman_active": false, "kinetic_energy": "O 67%, Fe 17%", "motion": "turns SO₄ groups"}, {"frequency_cm-1": 230, "symmetry": "Bg", "relative_intensity": null, "raman_active": true, "kinetic_energy": "O 100%", "motion": "turns SO₄ groups"}, {"frequency_cm-1": 242, "symmetry": "Bu (⊥ b)", "relative_intensity": 19, "raman_active": false, "kinetic_energy": "Fe 70%, O 24%"}, {"frequency_cm-1": 243, "symmetry": "Au (∥ b)", "relative_intensity": 19, "raman_active": false, "kinetic_energy": "O 54%, Fe 45%"}, {"frequency_cm-1": 311, "symmetry": "Ag", "relative_intensity": null, "raman_active": true, "kinetic_energy": "O 85%, S 15%", "motion": "turns SO₄ groups"}, {"frequency_cm-1": 355, "symmetry": "Bu (⊥ b)", "relative_intensity": 11, "raman_active": false, "kinetic_energy": "Fe 61%, O 35%", "motion": "stretches Fe–O"}, {"frequency_cm-1": 431, "symmetry": "Ag", "relative_intensity": null, "raman_active": true, "kinetic_energy": "O 100%", "motion": "bends SO₄ groups"}, {"frequency_cm-1": 435, "symmetry": "Bu (⊥ b)", "relative_intensity": 2, "raman_active": false, "kinetic_energy": "O 98%", "motion": "bends SO₄ groups"}, {"frequency_cm-1": 460, "symmetry": "Au (∥ b)", "relative_intensity": 3, "raman_active": false, "kinetic_energy": "O 99%", "motion": "bends SO₄ groups"}, {"frequency_cm-1": 466, "symmetry": "Bg", "relative_intensity": null, "raman_active": true, "kinetic_energy": "O 100%", "motion": "bends SO₄ groups"}, {"frequency_cm-1": 570, "symmetry": "Bu (⊥ b)", "relative_intensity": 6, "raman_active": false, "kinetic_energy": "O 72%, S 27%", "motion": "bends SO₄ groups"}, {"frequency_cm-1": 581, "symmetry": "Ag", "relative_intensity": null, "raman_active": true, "kinetic_energy": "O 74%, S 26%", "motion": "bends SO₄ groups"}, {"frequency_cm-1": 584, "symmetry": "Bg", "relative_intensity": null, "raman_active": true, "kinetic_energy": "O 69%, S 31%", "motion": "bends SO₄ groups"}, {"frequency_cm-1": 591, "symmetry": "Au (∥ b)", "relative_intensity": 1, "raman_active": false, "kinetic_energy": "O 67%, S 29%", "motion": "bends SO₄ groups"}, {"frequency_cm-1": 654, "symmetry": "Ag", "relative_intensity": null, "raman_active": true, "kinetic_energy": "O 79%, S 21%", "motion": "bends SO₄ groups"}, {"frequency_cm-1": 656, "symmetry": "Bu (⊥ b)", "relative_intensity": 7, "raman_active": false, "kinetic_energy": "O 69%, S 27%", "motion": "bends SO₄ groups"}, {"frequency_cm-1": 977, "symmetry": "Bg", "relative_intensity": null, "raman_active": true, "kinetic_energy": "O 59%, S 41%", "motion": "stretches S–O antisymmetrically"}, {"frequency_cm-1": 986, "symmetry": "Au (∥ b)", "relative_intensity": 100, "raman_active": false, "kinetic_energy": "O 56%, S 44%", "motion": "stretches S–O antisymmetrically"}, {"frequency_cm-1": 991, "symmetry": "Bu (⊥ b)", "relative_intensity": 28, "raman_active": false, "kinetic_energy": "O 85%", "motion": "stretches S–O"}, {"frequency_cm-1": 1001, "symmetry": "Ag", "relative_intensity": null, "raman_active": true, "kinetic_energy": "O 81%, S 19%", "motion": "stretches S–O"}, {"frequency_cm-1": 1048, "symmetry": "Bu (⊥ b)", "relative_intensity": 67, "raman_active": false, "kinetic_energy": "O 73%, S 27%", "motion": "stretches S–O"}, {"frequency_cm-1": 1054, "symmetry": "Ag", "relative_intensity": null, "raman_active": true, "kinetic_energy": "O 78%, S 22%", "motion": "stretches S–O"}, {"frequency_cm-1": 1204, "symmetry": "Bu (⊥ b)", "relative_intensity": 45, "raman_active": false, "kinetic_energy": "O 59%, S 41%", "motion": "stretches S–O antisymmetrically"}, {"frequency_cm-1": 1261, "symmetry": "Ag", "relative_intensity": null, "raman_active": true, "kinetic_energy": "O 56%, S 44%", "motion": "stretches S–O antisymmetrically"}]}, "ground_state": {"method": "r²SCAN+U", "program": "dft", "energy_above_hull_meV_per_atom": 1, "magnetic_order": "antiferromagnetic"}, "notes_on_the_results": {"notes": ["The Born charges, as means over directions and each element's atoms, are 1.44 for Ag, 4.04 for Fe, 4.32 for S and −1.77 for O. A line's dipole needn't follow from the mean Born charges, since their principal values run from −3.56 to −0.90 for O."]}, "run_times": {"this_property": ["r²SCAN+U finite-difference Γ-point phonons with their ground state, 2 runs (24 atoms, spin-polarised): 11 min (84 k-points) and 36 min (300 k-points) on 16 vCPUs (AMD EPYC).", "r²SCAN+U single point with Berry-phase polarisation, 37 runs (24 atoms, 200 k-points, spin-polarised): 22 to 90 s each on 16 vCPUs (AMD EPYC), summing to 38 min.", "HSE06 single point (24 atoms, 32 k-points, spin-polarised): 45 s on 16 vCPUs (AMD EPYC).", "HSE06 DFPT permittivity and Born charges with their ground state (24 atoms, 32 k-points, further k-points of its own for the field's response, spin-polarised): 7.7 min on 32 vCPUs (AMD EPYC).", "Together these used 27 vCPU-hours."]}}